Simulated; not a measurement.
{"property": "capture of carriers at a defect's level", "host": "wurtzite AlN", "formula": "AlN", "space_group": "P6_3mc", "defect": "O on a site of N next to an interstitial N", "symbol": "O_N–N_i", "level": "(+1/0)", "method": "Every value is calculated by DFT, and not measured, in our plane-wave PAW DFT code. Each is under its method's name: the screened hybrid HSE06; DD-r²SCAN, which is r²SCAN with a share of 1/ε∞ = 0.236 of unscreened exact exchange; the middle-range hybrid HISS; or plain r²SCAN, whose gap is too narrow. The cell has 160 sites, on r²SCAN's lattice, with one mean-value k-point and smooth cutoffs centred on 510 eV (HSE06 and HISS) and 540 eV (DD-r²SCAN and r²SCAN). Each charge's start came from a search of many sites, shapes and spins in r²SCAN and HSE06, on an earlier build, or from further HSE06 relaxations that bettered it. HSE06 relaxed those starts. To find two states that a downhill path joins, one charge's structure is then given the other charge and relaxed. Each method relaxed both states at those spins, and followed each along the line through the minima, with closed shells kept unpolarised. Lower electronic states were searched for at both minima's structures, and not at the other points. The points take a looser SCF tolerance than the default, which moved a test's energy by under 0.2 meV. Where the carrier leaves its orbital on the defect, the difference of the two curves is extended as a straight line. Levels have Kumagai and Oba's correction (Phys. Rev. B 89, 195205), and count from that method's own band edges. The ions beyond the cell are added, as a second vibration that a point charge displaces, to the relaxation energies, Huang–Rhys factors, light, barriers and cross-sections. Cross-sections follow Alkauskas, Yan and Van de Walle (Phys. Rev. B 90, 075202), on each method's anharmonic curves. All take HSE06's electron–phonon coupling with the bands within 26 meV of the edge, uncorrected for the cell's charge, and a point charge's Sommerfeld factor at HSE06's harmonic mean mass. That analysis is by our own code. There is no spin–orbit coupling, dispersion term, vibrational entropy or narrowing of the gap by vibrations.", "lab_check": {"result": "This kind missed most of the marks that were set before it was compared with measurements. Only its levels passed. The figures are HSE06's, mostly for Si, Ge and GaN, and no gate oxide or silicon nitride was checked.", "levels": "Passed in HSE06 and DD-r²SCAN, and missed in the other two. 55 of 57 were found, and missed by 0.13 eV on average (10% of the gap), and by up to 0.67. DD-r²SCAN's missed by 0.13, HISS's by 0.18 and r²SCAN's by 0.28. Differences within a host missed by 0.14 eV, which is 90% of their mean size, though those over 0.2 eV had the right sign in 93% of pairs. The only three in oxides (Ga₂O₃ and ZnO) were all about 0.4 eV too shallow (34 to 71% of their depth). HSE06's gaps of GaN and AlN are 8% too narrow, and the other hybrids' 5 to 16% too wide. Oxides' gaps may be further off.", "relaxation_energies": "Missed. 20 were too large by 0.17 eV on average (53% of the measured mean), as an offset and not a factor, and the other hybrids' were larger still. In GaN about 0.07 eV of that comes from how the measured ones are defined. Changes within a host were good to 28%, and those over 0.1 eV had the right sign in 96% of pairs. Ten phonon energies were 37% too low, largely as they leave out the ions beyond the cell.", "light": "Missed. All 16 energies were too low, by 0.45 eV on average (17%; DD-r²SCAN's missed by 12% and HISS's by 11%) and by up to 1.3 in ZnO, though changes over 0.2 eV within a host all had the right sign. Ten widths in GaN were within 11% on average, but their order was unreliable.", "cross_sections": "Missed badly. 30 of 44 got a value. The 16 that release under three times their relaxation energy were off by a median factor of 10, and by up to 10⁵. The other 14 were off by a median factor of about 6,000, and by up to 10¹⁰ or more, nearly all too low, as were all 7 at attractive centres.", "barriers": "Missed. The cross-sections' own had a value for only 11, which missed by 0.02 eV on average, or as much as their size. Of the 16 classical barriers on the curves, 8 were under 0.1 eV, and the rest were 0.12 to 2.3 eV. So a high barrier or a small cross-section here doesn't show that the real capture is slow."}, "known_error": "A random sample, of 69 levels of 25 defects, was repeated in HSE06 in a cell about twice as large, at one k-point. In gaps over 2 eV the levels moved by 0.3% of the gap on average, the relaxation energies by 1.5% of their mean and the barriers by 5% of theirs. In narrower gaps those were 1.3%, 7% and 27%, the last mostly in a few cases. Cross-sections typically moved under twofold, but at worst by over 10⁵ (in Ge). By the later, fuller set of those repeats, about one in nine distances between the minima, and one in seven Huang–Rhys factors, moved by 10% or more. Searching 26 crossings in all coordinates changed their barriers by about 20% of their mean, and lowered 5 by over 0.1 eV. In a small cell, VASP's HSE06 repeated 172 sums of the two relaxation energies to 0.3% of their mean in the wider gaps, and to 0.5% in the narrower. In one more it ended in another electronic state, and was 55% higher. A barrier that rests on an extended curve is rough. Searching 61 defects again, with three times the random moves, found a lower state at 7 of their 183 stable charges (4%).", "definitions": "Q is the mass-weighted distance along the straight line from the higher charge's minimum (x = 0) to the lower's (x = 1). A charge's relaxation energy is its energy at the other's structure above its own minimum. Its phonon energy is from the cell's curvature along Q about that minimum, and its Huang–Rhys factor counts the phonons in its relaxation. A barrier on the curves is the least classical energy at which the two states meet, with the carrier at its band's edge. Tunnelling or a crossing off the line can make a real activation energy far lower, and a repulsive centre's field adds to it. Marcus's is (released − λ)²/4λ, for the mean relaxation energy λ, where the two are within twofold. A capture is inverted if it releases more than the final charge's relaxation energy. Light's energies are vertical ones, between the level and that band's edge. They're given where they lie in the gap and both charges keep the carrier on the defect, and don't show that it glows. A width is at half height, for a Gaussian. It takes one vibration along the line for all those in the cell, and so is narrower than they would give wherever soft and stiff ones both take part. A cross-section is for direct capture by many phonons alone, into one final structure, and is the coefficient over √(3kT/m), with the density-of-states mass. It leaves out capture through excited or hydrogen-like states, other vibrations, Auger capture and light, so a real one can be far larger. The carrier is taken to be in its band, though many oxides trap holes by themselves. A host's atom between the sites, with an empty site beside it, has sometimes just swung aside by about 1 Å, with its bonds whole. A small v is a vacancy.", "notes_with_values_in_HSE06_unless_they_name_another_method": ["Some of these results are doubtful; see the notes after them."], "band_gap_eV": {"HSE06": 5.59, "DD-r²SCAN": 6.65, "HISS": 6.62, "r²SCAN": 4.91}, "level_above_valence_band_eV": {"HSE06": 1.08, "DD-r²SCAN": 1.61, "HISS": 1.54, "r²SCAN": 0.54}, "distance_between_the_minima_u½Å": {"HSE06": 2.72, "DD-r²SCAN": 2.72, "HISS": 2.69, "r²SCAN": 2.74}, "longest_move_of_an_atom_Å": {"HSE06": 0.4, "DD-r²SCAN": 0.4, "HISS": 0.4, "r²SCAN": 0.41}, "part_of_each_relaxation_energy_from_ions_beyond_the_cell_eV": 0.2, "states": [{"charge": 1, "net_spin_μB": 1, "structure_in_HSE06": "One O lies 0.74 Å from a 4-fold site of N, with 1 N at 1.35 Å and 2 Al at 1.84 to 1.85 Å. Of the host's other atoms, these have drawn apart: Al–N from 1.90 to 2.67 Å and Al–N from 1.89 to 2.59 Å.", "relaxation_is_a_rough_one_from_an_extended_curve_in": "HSE06 and r²SCAN", "relaxation_energy_eV": {"HSE06": 1.45, "DD-r²SCAN": 1.55, "HISS": 1.66, "r²SCAN": 1.17}, "phonon_energy_meV": {"HSE06": 40, "DD-r²SCAN": 42, "HISS": 43, "r²SCAN": 39}, "Huang_Rhys_factor": {"HSE06": 33.0, "DD-r²SCAN": 34.0, "HISS": 36.0, "r²SCAN": 27.0}}, {"charge": 0, "net_spin_μB": 0, "structure_in_HSE06": "One O lies 0.93 Å from a 4-fold site of N, with 1 N at 1.44 Å and 2 Al at 1.74 to 1.83 Å. Of the host's other atoms, these have drawn apart: Al–N from 1.90 to 2.88 Å.", "relaxation_energy_eV": {"HSE06": 1.34, "DD-r²SCAN": 1.39, "HISS": 1.4, "r²SCAN": 1.28}, "phonon_energy_meV": {"HSE06": 52, "DD-r²SCAN": 53, "HISS": 53, "r²SCAN": 50}, "Huang_Rhys_factor": {"HSE06": 24.0, "DD-r²SCAN": 24.0, "HISS": 24.0, "r²SCAN": 23.0}}], "electron_capture": {"reaction": "O_N–N_i(+1) + e⁻ → O_N–N_i(0)", "centre": "attractive", "energy_released_eV": {"HSE06": 4.51, "DD-r²SCAN": 5.04, "HISS": 5.07, "r²SCAN": 4.36}, "barrier_on_the_curves_eV": {"HSE06": "not found, as the level stops moving", "DD-r²SCAN": "not found, as the level stops moving", "HISS": "not found, as the level stops moving", "r²SCAN": "not found, as the level stops moving"}, "Marcus's_barrier_eV": {"HSE06": 1.75, "DD-r²SCAN": 2.17, "HISS": 2.05, "r²SCAN": 2.01}, "emitted_light_eV": {"HSE06": 3.18, "DD-r²SCAN": 3.65, "HISS": 3.67, "r²SCAN": 3.08}, "its_width_at_0_K_eV": {"HSE06": 0.47, "DD-r²SCAN": 0.48, "HISS": 0.48, "r²SCAN": 0.46}, "absorbed_light_that_frees_the_carrier_eV": {"DD-r²SCAN": 6.59}, "no_cross_section": "The curves give none."}, "hole_capture": {"reaction": "O_N–N_i(0) + h⁺ → O_N–N_i(+1)", "centre": "neutral", "energy_released_eV": {"HSE06": 1.08, "DD-r²SCAN": 1.61, "HISS": 1.54, "r²SCAN": 0.54}, "barrier_rests_on_an_extended_curve_in": "HSE06", "barrier_on_the_curves_eV": {"HSE06": 0.03, "DD-r²SCAN": 0.0, "HISS": 0.0}, "Marcus's_barrier_eV": {"HSE06": 0.02, "DD-r²SCAN": 0.0, "HISS": 0.0, "r²SCAN": 0.09}, "emitted_light_eV": {"DD-r²SCAN": 0.05}, "absorbed_light_that_frees_the_carrier_eV": {"HSE06": 2.42, "DD-r²SCAN": 2.99, "HISS": 2.94, "r²SCAN": 1.82}, "direct_multiphonon_cross_section_at_300_K_cm²": {"HSE06": 5.3e-16, "DD-r²SCAN": 1.5e-15, "HISS": 1.2e-15, "r²SCAN": 2e-17}, "its_range_among_the_hybrids_in_decades": 0.5, "in_HSE06": {"coupling_eV_per_u½Å": 0.0088, "coupling_taken_at": "O_N–N_i(+1)", "Sommerfeld_factor_at_300_K": 1.0, "coefficient_at_300_K_cm³_per_s": 4.9e-09, "cross_section_cm²": {"150 K": 7.1e-16, "450 K": 4.5e-16}, "its_activation_energy_near_300_K_eV": -0.01}}, "agreement_between_methods": {"the_level_lies": {"in the gap's lower half": "HSE06, DD-r²SCAN, HISS and r²SCAN"}, "the_electron's_capture_is": {"inverted": "HSE06, DD-r²SCAN, HISS and r²SCAN"}, "the_hole's_capture_is": {"not inverted": "HSE06, HISS and r²SCAN", "inverted": "DD-r²SCAN"}, "range_of_λ_among_the_hybrids_as_percent_of_its_mean": 10}, "atoms_in_HSE06": {"orbital_that_takes_the_carrier": "By Löwdin's projections at x = 0.5 and one k-point, which can make like atoms differ, it has 59% on N1 (mostly p), 13% on O1 (mostly p) and 6% on N4 (mostly p), and 2% on the half of the atoms that is furthest from the defect.", "bonds_and_near_distances_that_change_most_Å_from_+1_to_0": ["Al1–N1 2.593 → 2.001", "Al2–O1 1.849 → 1.737", "O1–N1 1.350 → 1.441", "N2–Al1 1.835 → 1.893", "N3–Al1 1.836 → 1.893", "Al3–N4 1.921 → 1.869"], "columns": "atom | place at x = 0, in Å from the defect's middle | move to x = 1, in Å | moments at x = 0 and 1, in μB | Bader charges likewise", "nearest_atoms": ["O1 | 0.00 0.00 0.00 | -0.03 0.02 -0.23 | 0.14 0.00 | -1.08 -1.16", "N1 | 0.93 -0.54 0.81 | -0.30 0.18 0.18 | 0.61 0.00 | -0.81 -1.46", "Al1 | -1.30 0.75 1.07 | 0.20 -0.12 0.05 | 0.01 0.00 | 2.49 2.51", "Al2 | 0.41 -0.24 -1.79 | 0.02 -0.01 -0.09 | 0.02 0.00 | 2.50 2.50", "N2 | -2.69 -0.28 0.46 | 0.05 0.00 0.03 | 0.00 0.00 | -2.48 -2.47", "N3 | -1.11 2.48 0.46 | 0.03 -0.05 0.03 | 0.00 0.00 | -2.48 -2.47", "N4 | -1.05 0.60 2.91 | -0.06 0.03 0.11 | 0.01 0.00 | -2.47 -2.48", "Al3 | -1.06 2.41 3.56 | -0.01 0.01 0.03 | 0.00 0.00 | 2.48 2.48"]}, "curves_in_HSE06": {"columns": "x | Q in u½Å | the cell's energy in eV above its own minimum, of O_N–N_i(+1) | of O_N–N_i(0). Brackets mark a point that the curve leaves out, as one charge's electrons are changing their state there or before it, and a dash one that wasn't obtained.", "points": ["-1.24 | -3.37 | 2.597 | (4.429)", "-0.92 | -2.51 | 1.410 | 3.219", "-0.62 | -1.70 | 0.618 | 2.344", "-0.32 | -0.88 | 0.158 | 1.691", "0.00 | 0.00 | 0.000 | 1.136", "0.25 | 0.68 | 0.085 | 0.754", "0.50 | 1.36 | 0.327 | 0.401", "0.75 | 2.04 | 0.708 | 0.121", "1.00 | 2.72 | (1.191) | 0.000", "1.28 | 3.49 | (1.604) | 0.230", "1.44 | 3.92 | – | 0.640", "1.62 | 4.40 | – | 1.454", "1.78 | 4.84 | – | 2.667"]}, "host_crystal": {"primitive_cell_Å": ["3.1071 0.0000 0.0000", "-1.5536 2.6908 0.0000", "0.0000 0.0000 4.9789"], "supercell_matrix": [[-4, 0, 0], [1, -2, 2], [2, 5, 0]], "nearest_image_Å": 12.4, "means_over_directions_in_r²SCAN": {"optical_permittivity": 4.24, "static_permittivity": 8.23, "mean_longitudinal_optical_phonon_meV": 113}, "masses_of_one_band_and_valley_in_HSE06": {"electron": {"density_of_states": 0.3, "harmonic_mean": 0.3}, "hole": {"density_of_states": 1.6, "harmonic_mean": 0.64}}}, "notes_on_the_results": {"notes_with_values_in_HSE06_unless_they_name_another_method": ["This O_N–N_i(+1) lies 0.84 eV above the lowest that was found at that charge, and so is metastable. The level between the two charges' lowest states is at 1.92 eV from the valence band's edge.", "In HSE06, DD-r²SCAN, HISS and r²SCAN the level stops moving along the line before it reaches the conduction band. An excited state, which an extended curve may follow, or other motions could still take it there, so this doesn't show that electrons are captured slowly."]}, "run_times": ["HSE06 relaxation and search for lower electronic states in our DFT code, 4 runs (161 atoms): 16 to 28 s each on one H100.", "HSE06 in our DFT code: both charges' relaxations, the points of both curves, and the searches for lower electronic states (161 atoms): 125 s on one H100.", "HSE06 relaxation of the perfect supercell, and band edges in the primitive cell, in our DFT code (160 atoms): 10 s on one H200.", "HSE06 electron–phonon couplings with the band edges in our DFT code (161 atoms): 87 s on one H100.", "DD-r²SCAN in our DFT code: both charges' relaxations, the points of both curves, and the searches for lower electronic states (161 atoms): 205 s on one H100.", "DD-r²SCAN relaxation of the perfect supercell, and band edges in the primitive cell, in our DFT code (160 atoms): 15 s on one H200.", "HISS in our DFT code: both charges' relaxations, the points of both curves, and the searches for lower electronic states (161 atoms): 154 s on one H100.", "HISS relaxation of the perfect supercell, and band edges in the primitive cell, in our DFT code (160 atoms): 26 s on one H200.", "r²SCAN in our DFT code: both charges' relaxations, the points of both curves, and the searches for lower electronic states (161 atoms): 390 s on 32 vCPUs (Intel Xeon 6975P-C).", "r²SCAN relaxation of the perfect supercell, and band edges in the primitive cell, in our DFT code (160 atoms): 20 s on one H200."]}